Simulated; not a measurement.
{"formula": "Y4Ir7Ga6", "space_group": "Im-3m", "property": "Bader charges", "method": {"name": "r²SCAN, with Bader's analysis of the density", "program": "our DFT code", "known_error": "In our tests on over 100 crystals, our DFT code's and VASP's mean charges of an element differed by 0.01 e in the median, and by about 0.3 e at most, in perchlorates, where our DFT code's match a calculation with all the electrons."}, "notes": ["Sites are numbered by element in the order of the structure's list, and are given only where an element's atoms differ by 0.05 e or more.", "A Bader charge is not an oxidation state: in a salt it's usually smaller, and in an alloy it also counts how the atoms share the space.", "Our own script averages the atoms' charges, and gives any maximum of the density on a bond between two like atoms of a non-metal or metalloid to those atoms.", "Electrons between the atoms, as in an electride, count as an atom's unless the density has a maximum there.", "The values leave out spin–orbit coupling."], "values": {"mean_charges_e": {"Y": 1.78, "Ir": -1.15, "Ga": 0.16}, "charges_of_unlike_sites_e": {"Ir1": -1.38, "Ir2": -1.11}, "mean_basin_volumes_Å3": {"Y": 13.6, "Ir": 21.5, "Ga": 14.6}}, "structure": {"cell": {"a": 8.366}, "sites": [["Y", "8c", 0.25, 0.25, 0.25], ["Ir", "2a", 0, 0, 0], ["Ir", "12d", 0.25, 0, 0.5], ["Ga", "12e", 0.3151, 0, 0]], "relaxed_in": "r²SCAN", "starting_structure": "a calculated one from the Alexandria database"}, "ground_state": {"method": "r²SCAN", "program": "our DFT code", "energy_above_hull_meV_per_atom": 8, "magnetic_order": "none"}, "run_times": {"this_property": ["Our DFT code, r²SCAN single point with Bader charges (17 atoms, 7×7×7 k-mesh): 36 s on 4 vCPUs (AMD EPYC)."]}}